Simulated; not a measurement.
{"formula": "La3Ge4", "space_group": "Cmcm", "property": "orbital make-up of the electronic states", "method": {"name": "r²SCAN, with Löwdin's projections of the states", "program": "our DFT code", "known_error": "In our tests on 61 crystals, our DFT code and VASP agreed within 0.05 eV on a centre and 1 point on a share nine times in ten, but another choice of orbitals often changes a share by 10 to 60% of itself, and typically moves a centre by 0.1 eV, or by 0.3 for an early metal's d and 0.7 for a metal's p."}, "notes": ["Our DFT code projects the states on free atoms' orbitals, made orthogonal by Löwdin's method, and our own script averages over energy, so counts and shares are approximate.", "A shell's centre is the mean energy of the middle 80% of its filled states, over all its element's atoms, and its marks are the means around their 10% and 90% points. Its count includes its share of the bonds, so a formally empty shell has one too.", "Energies are from the Fermi level, and states are counted down to −12 eV, or −17 for La 5d, Ge 4s and Ge 4p. A shell may have gaps between its marks, so its centre is a mean and needn't be a level. Weight in a distant band can pull a mark far out, and the centre too.", "Densities of states are of both spins, and are converged to about 5%, except beside narrow peaks and in dips. Those at the Fermi level are averaged over about 0.1 eV, so beside a steep edge they take in its tail.", "The rest of the states lies in shells that aren't named, such as most elements' outer s, or in no orbital, as between the atoms. Most metals' empty p shells aren't projected on, so their neighbours' counts and shares take in part of that weight.", "The d shell of La is wide enough to take in part of the neighbours' states, so its weight in the filled states and at the Fermi level can be too high.", "The f shell of La is empty in the free atom, so its count is mixed in from other states, and its weight in the filled states and at the Fermi level depends much on the projection."], "values": {"filled_shells": {"La 5d": {"electrons_per_atom": 2.1, "centre_eV": -2.04, "lower_mark_eV": -7.7, "upper_mark_eV": -0.3}, "La 4f": {"electrons_per_atom": 0.1, "centre_eV": -1.44, "lower_mark_eV": -5.1, "upper_mark_eV": -0.3}, "Ge 4s": {"electrons_per_atom": 1.4, "centre_eV": -7.94, "lower_mark_eV": -9.7, "upper_mark_eV": -4.2}, "Ge 4p": {"electrons_per_atom": 2.7, "centre_eV": -2.06, "lower_mark_eV": -5.6, "upper_mark_eV": -0.7}}, "states_at_the_fermi_level_per_eV_per_atom": 0.42, "mean_states_per_eV_per_atom_in_ranges_from_the_fermi_level": {"−1.5 to 0 eV": 0.81, "−0.3 to 0 eV": 0.47, "0 to 0.3 eV": 0.32, "0 to 1.5 eV": 0.51}, "shares_at_the_fermi_level_percent": {"La 5d": 60, "Ge 4p": 26, "La 4f": 4, "Ge 4s": 3, "the rest": 6}, "states_at_the_fermi_level_per_eV_per_atom_of_its_element": {"La 5d": 0.58, "La 4f": 0.042, "Ge 4s": 0.024, "Ge 4p": 0.19}}, "structure": {"cell": {"a": 4.377, "b": 11.198, "c": 14.78}, "sites": [["La", "4c", 0, 0.0337, 0.25], ["La", "8f", 0, 0.325, 0.0957], ["Ge", "4a", 0, 0, 0], ["Ge", "4c", 0, 0.7542, 0.25], ["Ge", "8f", 0, 0.3867, 0.61]], "relaxed_in": "r²SCAN", "starting_structure": "a calculated one from the Open Quantum Materials Database"}, "ground_state": {"method": "r²SCAN", "program": "our DFT code", "energy_above_hull_meV_per_atom": 29, "magnetic_order": "none"}, "notes_on_the_results": {"notes": ["Within 1.5 eV of the Fermi level the density of states, per eV and atom and averaged over about 0.1 eV, is highest (1.27) at −1.30 eV. It stays above half of that from −1.58 to −0.93 eV, which reaches beyond those 1.5 eV. Within 1.5 eV of the Fermi level it is lowest (0.26) at +0.35 eV."]}, "run_times": {"this_property": ["Our DFT code, r²SCAN single point with density of states (14 atoms, 243 k-points, 1,280-point k-mesh for the density of states): 65 s on 16 vCPUs (AMD EPYC)."]}}